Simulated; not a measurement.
{"series": "Responses to fields and strains: HfO2 with 4 X on cation sites and 2 anion vacancies, in a cell of 32 formula units, with the dopants filling adjacent cation planes in turn, normal to the polar phase's c axis, stress-free", "what_changes": "the element X", "about": "These values are gathered from the members' own records, and the series may have further members that aren't given here. A pair of members is compared in the methods that have both. The methods disagree on it if two put it in opposite orders, each by more than any stated margin, and it's otherwise too close to tell if one is within that margin. Signs are counted likewise. A percentage is null where the mean size is within the margin. Agreement between methods doesn't show that they're right.", "quantities": [{"quantity": "the polar phase's mean static permittivity", "methods_and_checks": ["DFT, for one domain at 0 K, from structures that the learned potential PET-MAD proposed. Each functional has its own relaxations. Against measurements, the static permittivity of stress-free cells in r²SCAN+rVV10 had errors of −31 to +145% (8 values) in HfO2 and its alloys and −11 to +27% (6 values) in ZrO2 and its alloys."], "members": [{"member": "Al", "r²SCAN+rVV10": 21.5, "r²SCAN": 22.2, "PBEsol": 22.9, "LDA": 21.8, "HSE06": 21.8}, {"member": "Y", "note": "Its own record lists a doubt. Of two searches for the stress-free polar phase, before any neutral vacancy was added, the less distorted cell was kept, which lay 11% of the way to another phase or variant. The other, at 40%, was 10 meV per formula unit lower in r²SCAN+rVV10.", "r²SCAN+rVV10": 21.2, "r²SCAN": 21.9, "PBEsol": 22.5, "LDA": 21.4, "HSE06": 21.1}, {"member": "La", "note": "In every method the polar cell lies 31 to 32% of the way from the pure phase to the antipolar phase, so its piezoelectric constants can be far from an undistorted one's.", "r²SCAN+rVV10": 22.8, "r²SCAN": 23.6, "PBEsol": 24.2, "LDA": 23.0, "HSE06": 22.8}], "agreement": {"margin": 0.2, "all methods": {"on_each_member's_sign": {"agree": 3, "disagree": 0}, "on_each_pair's_order": {"agree": 3, "disagree": 0}}, "r²SCAN against r²SCAN+rVV10": {"on_each_member's_sign": {"agree": 3, "disagree": 0}, "on_each_pair's_order": {"agree": 3, "disagree": 0}, "mean_difference": 0.733, "mean_absolute_difference_as_percent_of_the_mean_size": 3.4, "mean_absolute_difference_in_changes_between_members_as_percent_of_their_mean_size": 6.3}, "PBEsol against r²SCAN+rVV10": {"on_each_member's_sign": {"agree": 3, "disagree": 0}, "on_each_pair's_order": {"agree": 3, "disagree": 0}, "mean_difference": 1.37, "mean_absolute_difference_as_percent_of_the_mean_size": 6.3, "mean_absolute_difference_in_changes_between_members_as_percent_of_their_mean_size": 6.2}, "LDA against r²SCAN+rVV10": {"on_each_member's_sign": {"agree": 3, "disagree": 0}, "on_each_pair's_order": {"agree": 3, "disagree": 0}, "mean_difference": 0.233, "mean_absolute_difference_as_percent_of_the_mean_size": 1.1, "mean_absolute_difference_in_changes_between_members_as_percent_of_their_mean_size": 6.3}, "HSE06 against r²SCAN+rVV10": {"on_each_member's_sign": {"agree": 3, "disagree": 0}, "on_each_pair's_order": {"agree": 3, "disagree": 0}, "mean_difference": 0.0667, "mean_absolute_difference_as_percent_of_the_mean_size": 0.6, "mean_absolute_difference_in_changes_between_members_as_percent_of_their_mean_size": 25.0}}}, {"quantity": "the polar phase's e33, in C/m²", "methods_and_checks": ["DFT, for one domain at 0 K, from structures that the learned potential PET-MAD proposed. Each functional has its own relaxations. Signs are for an axis along the polarisation, as counted from the fluorite structure. This quantity wasn't checked against measurements in HfO2 or ZrO2."], "members": [{"member": "Al", "r²SCAN": -1.1, "LDA": -1.09, "HSE06": -1.3}, {"member": "Y", "note": "Its own record lists a doubt. Of two searches for the stress-free polar phase, before any neutral vacancy was added, the less distorted cell was kept, which lay 11% of the way to another phase or variant. The other, at 40%, was 10 meV per formula unit lower in r²SCAN+rVV10.", "r²SCAN": -1.0, "PBEsol": -1.05, "LDA": -1.2}, {"member": "La", "note": "In every method the polar cell lies 31 to 32% of the way from the pure phase to the antipolar phase, so its piezoelectric constants can be far from an undistorted one's.", "r²SCAN": -0.91, "PBEsol": -0.92, "LDA": -1.02, "HSE06": -0.93}]}, {"quantity": "the polar phase's d33 with its plane clamped, in pm/V", "methods_and_checks": ["DFT, for one domain at 0 K, from structures that the learned potential PET-MAD proposed. Each functional has its own relaxations. Signs are for an axis along the polarisation, as counted from the fluorite structure. This quantity wasn't checked against measurements in HfO2 or ZrO2."], "members": [{"member": "Al", "note": "Its own record lists a doubt. The polar phase's softest strain has a modulus of 38 GPa in r²SCAN+rVV10, 30 GPa in r²SCAN, 31 GPa in PBEsol, 51 GPa in LDA and 16 GPa in HSE06, so the constants d that involve it are uncertain.", "r²SCAN": -3.01, "PBEsol": -3.14, "LDA": -2.78, "HSE06": -4.63}, {"member": "Y", "note": "Its own record lists a doubt. Of two searches for the stress-free polar phase, before any neutral vacancy was added, the less distorted cell was kept, which lay 11% of the way to another phase or variant. The other, at 40%, was 10 meV per formula unit lower in r²SCAN+rVV10.", "r²SCAN": -2.56, "PBEsol": -2.81, "LDA": -3.08, "HSE06": -2.46}, {"member": "La", "note": "In every method the polar cell lies 31 to 32% of the way from the pure phase to the antipolar phase, so its piezoelectric constants can be far from an undistorted one's.", "r²SCAN": -2.6, "PBEsol": -2.7, "LDA": -2.87, "HSE06": -2.6}]}, {"quantity": "the tetragonal phase's mean static permittivity", "methods_and_checks": ["DFT, for one domain at 0 K, from structures that the learned potential PET-MAD proposed. Each functional has its own relaxations. Against measurements, the static permittivity of stress-free cells in r²SCAN+rVV10 had errors of −31 to +145% (8 values) in HfO2 and its alloys and −11 to +27% (6 values) in ZrO2 and its alloys."], "members": [{"member": "Al", "note": "In every method the tetragonal cell has distorted with the cell's own period, and only 33 to 67% of the Hf and Zr that could have eight bonds keep them. That can halve its permittivity.", "r²SCAN+rVV10": 25.2, "r²SCAN": 24.1, "PBEsol": 24.7, "LDA": 27.5, "HSE06": 23.8}, {"member": "Y", "note": "In every method the tetragonal cell has distorted with the cell's own period, and only 38 to 52% of the Hf and Zr that could have eight bonds keep them. That can halve its permittivity.", "r²SCAN+rVV10": 28.3, "r²SCAN": 29.3, "PBEsol": 29.8, "LDA": 32.0, "HSE06": 27.7}, {"member": "La", "note": "In every method the tetragonal cell has distorted with the cell's own period, and only 29 to 43% of the Hf and Zr that could have eight bonds keep them. That can halve its permittivity. In r²SCAN+rVV10 the tetragonal cell would deform if it were wholly free, so its permittivity is only that of a held cell. The other methods weren't tested for that. The tetragonal phase's atoms moved further after its cell was relaxed, which leaves a stress of 0.3 GPa in r²SCAN+rVV10.", "LDA": 27.5, "HSE06": 29.0}]}, {"quantity": "the monoclinic phase's mean static permittivity", "methods_and_checks": ["DFT, for one domain at 0 K, from structures that the learned potential PET-MAD proposed. Each functional has its own relaxations. Against measurements, the static permittivity of stress-free cells in r²SCAN+rVV10 had errors of −31 to +145% (8 values) in HfO2 and its alloys and −11 to +27% (6 values) in ZrO2 and its alloys."], "members": [{"member": "Al", "r²SCAN+rVV10": 17.0, "r²SCAN": 17.4, "PBEsol": 17.8, "LDA": 17.0, "HSE06": 16.9}, {"member": "Y", "r²SCAN+rVV10": 18.3, "r²SCAN": 20.0, "PBEsol": 20.3, "LDA": 18.3, "HSE06": 17.2}, {"member": "La", "r²SCAN+rVV10": 19.4, "r²SCAN": 20.0, "PBEsol": 20.7, "LDA": 19.5, "HSE06": 19.2}], "agreement": {"margin": 0.2, "all methods": {"on_each_member's_sign": {"agree": 3, "disagree": 0}, "on_each_pair's_order": {"agree": 2, "disagree": 0, "too_close_to_tell": 1}}, "r²SCAN against r²SCAN+rVV10": {"on_each_member's_sign": {"agree": 3, "disagree": 0}, "on_each_pair's_order": {"agree": 2, "disagree": 0, "too_close_to_tell": 1}, "mean_difference": 0.9, "mean_absolute_difference_as_percent_of_the_mean_size": 4.9, "mean_absolute_difference_in_changes_between_members_as_percent_of_their_mean_size": 54.2}, "PBEsol against r²SCAN+rVV10": {"on_each_member's_sign": {"agree": 3, "disagree": 0}, "on_each_pair's_order": {"agree": 3, "disagree": 0}, "mean_difference": 1.37, "mean_absolute_difference_as_percent_of_the_mean_size": 7.5, "mean_absolute_difference_in_changes_between_members_as_percent_of_their_mean_size": 50.0}, "LDA against r²SCAN+rVV10": {"on_each_member's_sign": {"agree": 3, "disagree": 0}, "on_each_pair's_order": {"agree": 3, "disagree": 0}, "mean_difference": 0.0333, "mean_absolute_difference_as_percent_of_the_mean_size": 0.2, "mean_absolute_difference_in_changes_between_members_as_percent_of_their_mean_size": 4.2}, "HSE06 against r²SCAN+rVV10": {"on_each_member's_sign": {"agree": 3, "disagree": 0}, "on_each_pair's_order": {"agree": 3, "disagree": 0}, "mean_difference": -0.467, "mean_absolute_difference_as_percent_of_the_mean_size": 2.6, "mean_absolute_difference_in_changes_between_members_as_percent_of_their_mean_size": 41.7}}}]}